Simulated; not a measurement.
{"material": "monolayer BiOCl on Sb(0001)", "family": "contacts to monolayer semiconductors", "design": {"channel": "BiOCl", "contact": "Sb", "face": null}, "system": "monolayer BiOCl on Sb(0001)", "channel": "BiOCl", "contact": "Sb", "contact_structure": "arsenic type", "contact_face": "(0001)", "method": "One unstrained sheet on a slab of the contact, relaxed in r²SCAN+rVV10 by our DFT code, with 0.1 eV of Gaussian smearing, from a structure that the learned potential PET-MAD had chosen and relaxed. The Fermi level and the electrostatic potential are from r²SCAN+rVV10 single points in our DFT code. The work of separation is from r²SCAN+rVV10 single points on the whole and its two parts, in our DFT code. The free sheet's HSE06 band edges, from our DFT code, with spin–orbit shifts from HSE06 runs with and without the coupling in our DFT code, are placed by the electrostatic potential at the sheet's innermost atoms. The values are the cells' weighted mean. The check against measurements used spin–orbit shifts from r²SCAN+rVV10 in VASP, and wasn't repeated with the shifts that are used here.", "check_against_measurements": {"summary": "Against published spectra of 18 monolayers on clean conductors (such as those of Bruix et al.), hole barriers were 0.20 eV off (root mean square, and 0.64 at worst), and the change from one channel to another 0.13 eV off, while three monolayer transistors' electron barriers (Xing et al. and Liu et al.) were 0.16 to 0.63 eV under the calculated ones. The change from one contact to another is much less sure: in those spectra it was 0.23 eV off, no better than predicting no change (0.20), and in devices, mostly of thicker flakes that were calculated as one sheet, it was 0.34 eV off against 0.42, a gain that rests on one laboratory's series, with only 5 of 14 large calculated changes measured at half their size or more. One more measured contact gave no result, as its relaxation didn't settle. A later comparison, with one spectrum each of MoSSe, WSSe, PtTe₂, phosphorene, arsenene and PbI₂ (such as that of Sakano et al.), was worse: their hole barriers were 0.38 eV off (0.73 for phosphorene), and a change of channel 0.41 eV, against 0.73 for predicting none. Beyond those, only the dichalcogenides of Mo and W, PtSe₂, InSe and GaSe were compared. The other properties, the metallic compounds and most of the other contacts weren't.", "properties": {"electron barrier": {"bar": "missed, with an error of 0.23 eV in a change of contact in spectra, against 0.20 for predicting no change, though it met the bar in devices and, over all the spectra, for a change of channel", "least_change_taken_as_resolved": "0.45 eV"}, "hole barrier": {"bar": "missed, with an error of 0.23 eV in a change of contact in spectra, against 0.20 for predicting no change, though it met the bar in devices and, over all the spectra, for a change of channel", "least_change_taken_as_resolved": "0.45 eV"}}, "failed": {"a barrier's change between two contacts, against spectra": "an error in a change of 0.23 eV, against a bar of 0.40 and 0.20 for predicting no change, though it beat that against devices"}}, "limits": "This is an ideal, clean and static contact to an undoped sheet, unlike a metal that is evaporated straight onto one. The free sheet's edges are moved rigidly, which leaves out the contact's screening of the gap and the mixing of their states. Barriers read from transistors can be far lower. Only pure Fe, Co and Ni have spin, and no charge density wave is looked for, though a contact's free top layer can relax into one. The sheet can shift one thin slab's work function by up to about 0.3 eV.", "caution": "Some of these results are doubtful; see the notes after them.", "definitions": "The electron barrier is the sheet's conduction edge less the Fermi level, and the hole barrier the Fermi level less its valence edge. The spacing is between the two facing planes of atoms. The work of separation parts the two without letting either relax.", "free_sheet": {"structure": "matlockite type", "lattice_A": [3.851, 3.851], "ionisation_energy_eV": 8.152, "electron_affinity_eV": 4.731}, "values": {"electron_barrier_eV": -0.119, "hole_barrier_eV": 3.54, "work_function_of_slab_underside_eV": 4.48, "vacuum_level_change_on_adding_sheet_eV": 0.163, "rigid_work_of_separation_J_per_m2": 0.252, "spacing_between_outer_planes_A": 2.994}, "cells": [{"contact_thickness": "6 planes", "contact_strains": [0.0277, 0.0172], "area_A2": 118.67, "weight": 0.5, "values": {"electron_barrier_eV": -0.122, "hole_barrier_eV": 3.543, "work_function_of_slab_underside_eV": 4.477, "vacuum_level_change_on_adding_sheet_eV": 0.163, "rigid_work_of_separation_J_per_m2": 0.25, "spacing_between_outer_planes_A": 2.988}, "largest_force_eV_per_A": 0.003, "structure_from_learned_potential": {"cell_A": [[-7.703, 0.0, 0.0], [-3.851, -15.406, 0.0], [0.0, 0.0, 31.25]], "symbols": ["Bi", "Cl", "Bi", "O", "O", "Cl", "Bi", "Cl", "Bi", "O", "O", "Cl", "Bi", "Cl", "Bi", "O", "O", "Cl", "Bi", "Cl", "Bi", "O", "O", "Cl", "Bi", "Cl", "Bi", "O", "O", "Cl", "Bi", "Cl", "Bi", "O", "O", "Cl", "Bi", "Cl", "Bi", "O", "O", "Cl", "Bi", "Cl", "Bi", "O", "O", "Cl", "Sb", "Sb", "Sb", "Sb", "Sb", "Sb", "Sb", "Sb", "Sb", "Sb", "Sb", "Sb", "Sb", "Sb", "Sb", "Sb", "Sb", "Sb", "Sb", "Sb", "Sb", "Sb", "Sb", "Sb", "Sb", "Sb", "Sb", "Sb", "Sb", "Sb", "Sb", "Sb", "Sb", "Sb", "Sb", "Sb", "Sb", "Sb", "Sb", "Sb", "Sb", "Sb"], "positions_A": [[-17.317, -25.614, 22.854], [-15.39, -23.691, 24.246], [-15.392, -23.688, 20.336], [-17.311, -23.688, 21.578], [-15.389, -25.613, 21.573], [-17.33, -25.604, 18.884], [-17.319, -21.762, 22.856], [-15.39, -19.837, 24.248], [-15.392, -19.838, 20.334], [-17.309, -19.837, 21.58], [-15.388, -21.761, 21.572], [-17.355, -21.758, 18.898], [-17.319, -17.911, 22.855], [-15.389, -15.983, 24.246], [-15.392, -15.988, 20.335], [-17.311, -15.985, 21.578], [-15.388, -17.911, 21.572], [-17.353, -17.918, 18.897], [-13.462, -25.613, 22.854], [-11.537, -23.691, 24.249], [-11.539, -23.69, 20.32], [-13.467, -23.688, 21.577], [-11.538, -25.615, 21.579], [-13.443, -25.619, 18.871], [-13.46, -21.761, 22.855], [-11.537, -19.837, 24.25], [-11.538, -19.837, 20.319], [-13.47, -19.837, 21.577], [-11.539, -21.763, 21.586], [-13.42, -21.762, 18.872], [-13.46, -17.911, 22.854], [-11.537, -15.983, 24.248], [-11.538, -15.985, 20.32], [-13.467, -15.985, 21.576], [-11.539, -17.91, 21.586], [-13.422, -17.913, 18.872], [-13.462, -14.059, 22.853], [-11.537, -12.134, 24.246], [-11.54, -12.133, 20.325], [-13.463, -12.134, 21.574], [-11.538, -14.058, 21.578], [-13.445, -14.055, 18.871], [-9.614, -14.058, 22.854], [-7.686, -12.134, 24.246], [-7.688, -12.136, 20.325], [-9.612, -12.134, 21.574], [-7.686, -14.06, 21.573], [-9.624, -14.07, 18.883], [-7.699, -4.405, 16.024], [-3.866, -2.188, 15.997], [-0.002, -0.018, 16.013], [-7.703, -8.791, 16.015], [-3.867, -6.617, 15.997], [-7.712, -13.181, 15.997], [-3.861, -11.032, 15.994], [-6.411, -15.396, 14.55], [-10.271, -13.224, 14.54], [-6.422, -10.992, 14.539], [-2.555, -4.404, 14.564], [-6.428, -2.21, 14.543], [-2.558, -8.818, 14.552], [-6.428, -6.601, 14.543], [-1.284, -2.201, 12.255], [-8.987, -15.406, 12.255], [-5.135, -13.205, 12.255], [-8.987, -6.602, 12.255], [-5.135, -4.402, 12.255], [-8.987, -11.004, 12.255], [-5.135, -8.803, 12.255], [-7.703, -13.205, 10.797], [-3.852, -11.004, 10.797], [-7.703, -8.803, 10.797], [-3.852, -2.201, 10.797], [-3.852, -15.406, 10.797], [-3.852, -6.602, 10.797], [-7.703, -4.402, 10.797], [-6.419, -15.406, 8.457], [-10.271, -13.205, 8.457], [-6.419, -11.004, 8.457], [-2.568, -4.402, 8.457], [-6.419, -2.201, 8.457], [-2.568, -8.803, 8.457], [-6.419, -6.602, 8.457], [-8.987, -11.004, 7.0], [-5.135, -8.803, 7.0], [-8.987, -6.602, 7.0], [-8.987, -15.406, 7.0], [-5.135, -13.205, 7.0], [-5.135, -4.402, 7.0], [-1.284, -2.201, 7.0]]}, "structure_after_dft": {"cell_A": [[-7.703, 0.0, 0.0], [-3.851, -15.406, 0.0], [0.0, 0.0, 31.25]], "symbols": ["Bi", "Cl", "Bi", "O", "O", "Cl", "Bi", "Cl", "Bi", "O", "O", "Cl", "Bi", "Cl", "Bi", "O", "O", "Cl", "Bi", "Cl", "Bi", "O", "O", "Cl", "Bi", "Cl", "Bi", "O", "O", "Cl", "Bi", "Cl", "Bi", "O", "O", "Cl", "Bi", "Cl", "Bi", "O", "O", "Cl", "Bi", "Cl", "Bi", "O", "O", "Cl", "Sb", "Sb", "Sb", "Sb", "Sb", "Sb", "Sb", "Sb", "Sb", "Sb", "Sb", "Sb", "Sb", "Sb", "Sb", "Sb", "Sb", "Sb", "Sb", "Sb", "Sb", "Sb", "Sb", "Sb", "Sb", "Sb", "Sb", "Sb", "Sb", "Sb", "Sb", "Sb", "Sb", "Sb", "Sb", "Sb", "Sb", "Sb", "Sb", "Sb", "Sb", "Sb"], "positions_A": [[-17.326, -25.616, 22.855], [-15.398, -23.692, 24.243], [-15.398, -23.69, 20.336], [-17.318, -23.69, 21.59], [-15.398, -25.614, 21.585], [-17.344, -25.608, 18.954], [-17.328, -21.765, 22.857], [-15.398, -19.839, 24.244], [-15.398, -19.839, 20.34], [-17.316, -19.839, 21.592], [-15.397, -21.764, 21.585], [-17.367, -21.76, 18.961], [-17.328, -17.913, 22.857], [-15.398, -15.986, 24.243], [-15.398, -15.988, 20.334], [-17.318, -15.988, 21.59], [-15.397, -17.914, 21.585], [-17.365, -17.918, 18.96], [-13.47, -25.616, 22.855], [-11.546, -23.693, 24.244], [-11.547, -23.689, 20.317], [-13.479, -23.69, 21.59], [-11.547, -25.619, 21.592], [-13.455, -25.619, 18.946], [-13.468, -21.765, 22.858], [-11.547, -19.839, 24.246], [-11.547, -19.839, 20.315], [-13.482, -19.839, 21.592], [-11.548, -21.766, 21.6], [-13.433, -21.764, 18.942], [-13.468, -17.913, 22.858], [-11.546, -15.985, 24.244], [-11.547, -15.989, 20.317], [-13.478, -15.988, 21.589], [-11.548, -17.912, 21.599], [-13.434, -17.913, 18.942], [-13.471, -14.061, 22.855], [-11.546, -12.136, 24.242], [-11.546, -12.136, 20.325], [-13.472, -12.136, 21.587], [-11.547, -14.059, 21.591], [-13.458, -14.058, 18.946], [-9.622, -14.062, 22.855], [-7.695, -12.136, 24.242], [-7.695, -12.135, 20.324], [-9.621, -12.136, 21.587], [-7.695, -14.064, 21.586], [-9.637, -14.069, 18.953], [-7.713, -4.404, 15.989], [-3.881, -2.182, 15.938], [-0.015, -0.031, 15.978], [-7.717, -8.776, 15.98], [-3.882, -6.619, 15.937], [-7.726, -13.168, 15.958], [-3.875, -11.042, 15.955], [-6.425, -15.386, 14.494], [-10.287, -13.23, 14.487], [-6.437, -10.981, 14.486], [-2.568, -4.401, 14.498], [-6.447, -2.213, 14.482], [-2.572, -8.823, 14.494], [-6.447, -6.594, 14.482], [-1.284, -2.201, 12.221], [-8.987, -15.406, 12.221], [-5.135, -13.205, 12.221], [-8.987, -6.602, 12.221], [-5.135, -4.402, 12.221], [-8.987, -11.004, 12.221], [-5.135, -8.803, 12.221], [-7.703, -13.205, 10.765], [-3.852, -11.004, 10.765], [-7.703, -8.803, 10.765], [-3.852, -2.201, 10.765], [-3.852, -15.406, 10.765], [-3.852, -6.602, 10.765], [-7.703, -4.402, 10.765], [-6.419, -15.406, 8.495], [-10.271, -13.205, 8.495], [-6.419, -11.004, 8.495], [-2.568, -4.402, 8.495], [-6.419, -2.201, 8.495], [-2.568, -8.803, 8.495], [-6.419, -6.602, 8.495], [-8.987, -11.004, 7.015], [-5.135, -8.803, 7.015], [-8.987, -6.602, 7.015], [-8.987, -15.406, 7.015], [-5.135, -13.205, 7.015], [-5.135, -4.402, 7.015], [-1.284, -2.201, 7.015]]}}, {"contact_thickness": "8 planes", "contact_strains": [0.0277, 0.0172], "area_A2": 118.67, "weight": 0.5, "values": {"electron_barrier_eV": -0.116, "hole_barrier_eV": 3.538, "work_function_of_slab_underside_eV": 4.482, "vacuum_level_change_on_adding_sheet_eV": 0.163, "rigid_work_of_separation_J_per_m2": 0.253, "spacing_between_outer_planes_A": 3.001}, "largest_force_eV_per_A": 0.008, "structure_from_learned_potential": {"cell_A": [[-7.703, 0.0, 0.0], [-3.851, -15.406, 0.0], [0.0, 0.0, 35.06]], "symbols": ["Bi", "Cl", "Bi", "O", "O", "Cl", "Bi", "Cl", "Bi", "O", "O", "Cl", "Bi", "Cl", "Bi", "O", "O", "Cl", "Bi", "Cl", "Bi", "O", "O", "Cl", "Bi", "Cl", "Bi", "O", "O", "Cl", "Bi", "Cl", "Bi", "O", "O", "Cl", "Bi", "Cl", "Bi", "O", "O", "Cl", "Bi", "Cl", "Bi", "O", "O", "Cl", "Sb", "Sb", "Sb", "Sb", "Sb", "Sb", "Sb", "Sb", "Sb", "Sb", "Sb", "Sb", "Sb", "Sb", "Sb", "Sb", "Sb", "Sb", "Sb", "Sb", "Sb", "Sb", "Sb", "Sb", "Sb", "Sb", "Sb", "Sb", "Sb", "Sb", "Sb", "Sb", "Sb", "Sb", "Sb", "Sb", "Sb", "Sb", "Sb", "Sb", "Sb", "Sb", "Sb", "Sb", "Sb", "Sb", "Sb", "Sb", "Sb", "Sb", "Sb", "Sb", "Sb", "Sb", "Sb", "Sb"], "positions_A": [[-17.316, -26.665, 26.664], [-15.386, -24.735, 28.054], [-15.388, -24.744, 24.143], [-17.308, -24.74, 25.385], [-15.385, -26.666, 25.382], [-17.352, -26.674, 22.702], [-17.314, -22.811, 26.659], [-15.386, -20.888, 28.052], [-15.388, -20.891, 24.13], [-17.312, -20.889, 25.379], [-15.386, -22.814, 25.379], [-17.328, -22.829, 22.688], [-17.31, -18.962, 26.658], [-15.385, -17.042, 28.056], [-15.387, -17.038, 24.126], [-17.315, -17.037, 25.384], [-15.386, -18.964, 25.382], [-17.296, -18.97, 22.679], [-13.456, -26.666, 26.663], [-11.533, -24.736, 28.056], [-11.535, -24.74, 24.126], [-13.464, -24.74, 25.384], [-11.535, -26.664, 25.394], [-13.42, -26.668, 22.682], [-13.458, -22.814, 26.659], [-11.534, -20.888, 28.052], [-11.536, -20.888, 24.129], [-13.46, -20.888, 25.378], [-11.535, -22.812, 25.383], [-13.442, -22.81, 22.678], [-13.462, -18.964, 26.659], [-11.535, -17.042, 28.054], [-11.537, -17.035, 24.143], [-13.457, -17.036, 25.384], [-11.534, -18.961, 25.378], [-13.475, -18.949, 22.687], [-13.465, -15.111, 26.664], [-11.535, -13.186, 28.058], [-11.538, -13.187, 24.144], [-13.455, -13.185, 25.388], [-11.534, -15.11, 25.382], [-13.5, -15.102, 22.702], [-9.605, -15.11, 26.663], [-7.681, -13.186, 28.06], [-7.683, -13.186, 24.127], [-9.614, -13.186, 25.388], [-7.684, -15.112, 25.393], [-9.57, -15.11, 22.682], [-7.715, -4.428, 19.804], [-3.854, -2.187, 19.821], [-0.016, -0.014, 19.802], [-7.706, -8.82, 19.821], [-3.863, -6.579, 19.804], [-7.7, -13.206, 19.831], [-3.868, -10.994, 19.802], [-6.43, -15.404, 18.344], [-10.256, -13.208, 18.364], [-6.431, -11.012, 18.345], [-2.571, -4.391, 18.343], [-6.412, -2.216, 18.355], [-2.56, -8.794, 18.354], [-6.423, -6.62, 18.344], [-1.284, -2.201, 16.064], [-8.987, -15.406, 16.064], [-5.135, -13.205, 16.064], [-8.987, -6.602, 16.064], [-5.135, -4.402, 16.064], [-8.987, -11.004, 16.064], [-5.135, -8.803, 16.064], [-7.703, -13.205, 14.61], [-3.852, -11.004, 14.61], [-7.703, -8.803, 14.61], [-3.852, -2.201, 14.61], [-3.852, -15.406, 14.61], [-3.852, -6.602, 14.61], [-7.703, -4.402, 14.61], [-6.419, -15.406, 12.242], [-10.271, -13.205, 12.242], [-6.419, -11.004, 12.242], [-2.568, -4.402, 12.242], [-6.419, -2.201, 12.242], [-2.568, -8.803, 12.242], [-6.419, -6.602, 12.242], [-8.987, -11.004, 10.786], [-5.135, -8.803, 10.786], [-8.987, -6.602, 10.786], [-8.987, -15.406, 10.786], [-5.135, -13.205, 10.786], [-5.135, -4.402, 10.786], [-1.284, -2.201, 10.786], [-7.703, -13.205, 8.46], [-3.852, -11.004, 8.46], [-7.703, -8.803, 8.46], [-3.852, -2.201, 8.46], [-3.852, -15.406, 8.46], [-3.852, -6.602, 8.46], [-7.703, -4.402, 8.46], [-2.568, -8.803, 7.0], [-6.419, -6.602, 7.0], [-2.568, -4.402, 7.0], [-10.271, -13.205, 7.0], [-6.419, -11.004, 7.0], [-6.419, -2.201, 7.0], [-6.419, -15.406, 7.0]]}, "structure_after_dft": {"cell_A": [[-7.703, 0.0, 0.0], [-3.851, -15.406, 0.0], [0.0, 0.0, 35.06]], "symbols": ["Bi", "Cl", "Bi", "O", "O", "Cl", "Bi", "Cl", "Bi", "O", "O", "Cl", "Bi", "Cl", "Bi", "O", "O", "Cl", "Bi", "Cl", "Bi", "O", "O", "Cl", "Bi", "Cl", "Bi", "O", "O", "Cl", "Bi", "Cl", "Bi", "O", "O", "Cl", "Bi", "Cl", "Bi", "O", "O", "Cl", "Bi", "Cl", "Bi", "O", "O", "Cl", "Sb", "Sb", "Sb", "Sb", "Sb", "Sb", "Sb", "Sb", "Sb", "Sb", "Sb", "Sb", "Sb", "Sb", "Sb", "Sb", "Sb", "Sb", "Sb", "Sb", "Sb", "Sb", "Sb", "Sb", "Sb", "Sb", "Sb", "Sb", "Sb", "Sb", "Sb", "Sb", "Sb", "Sb", "Sb", "Sb", "Sb", "Sb", "Sb", "Sb", "Sb", "Sb", "Sb", "Sb", "Sb", "Sb", "Sb", "Sb", "Sb", "Sb", "Sb", "Sb", "Sb", "Sb", "Sb", "Sb"], "positions_A": [[-17.322, -26.668, 26.649], [-15.392, -24.74, 28.034], [-15.392, -24.742, 24.126], [-17.312, -24.742, 25.382], [-15.391, -26.668, 25.376], [-17.359, -26.672, 22.752], [-17.319, -22.816, 26.647], [-15.392, -20.891, 28.034], [-15.392, -20.89, 24.116], [-17.317, -20.891, 25.379], [-15.391, -22.818, 25.377], [-17.336, -22.824, 22.746], [-17.316, -18.965, 26.647], [-15.392, -17.041, 28.036], [-15.392, -17.038, 24.108], [-17.324, -17.039, 25.381], [-15.392, -18.967, 25.383], [-17.303, -18.968, 22.739], [-13.462, -26.668, 26.649], [-11.54, -24.74, 28.036], [-11.54, -24.743, 24.108], [-13.472, -24.742, 25.381], [-11.542, -26.666, 25.391], [-13.428, -26.668, 22.735], [-13.464, -22.816, 26.647], [-11.54, -20.89, 28.034], [-11.54, -20.891, 24.116], [-13.466, -20.89, 25.379], [-11.541, -22.814, 25.384], [-13.449, -22.813, 22.738], [-13.467, -18.965, 26.646], [-11.54, -17.04, 28.034], [-11.54, -17.039, 24.126], [-13.46, -17.039, 25.382], [-11.54, -18.963, 25.378], [-13.482, -18.957, 22.746], [-13.47, -15.113, 26.648], [-11.54, -13.188, 28.036], [-11.54, -13.188, 24.131], [-13.458, -13.188, 25.384], [-11.54, -15.113, 25.376], [-13.506, -15.108, 22.752], [-9.611, -15.113, 26.649], [-7.689, -13.188, 28.037], [-7.689, -13.188, 24.106], [-9.624, -13.188, 25.383], [-7.69, -15.115, 25.39], [-9.577, -15.113, 22.735], [-7.719, -4.44, 19.737], [-3.859, -2.171, 19.758], [-0.023, -0.019, 19.718], [-7.71, -8.832, 19.759], [-3.868, -6.565, 19.736], [-7.706, -13.204, 19.769], [-3.875, -10.988, 19.718], [-6.438, -15.395, 18.26], [-10.262, -13.206, 18.277], [-6.438, -11.014, 18.26], [-2.576, -4.377, 18.266], [-6.416, -2.221, 18.272], [-2.564, -8.784, 18.273], [-6.428, -6.626, 18.265], [-1.284, -2.201, 15.996], [-8.987, -15.406, 15.996], [-5.135, -13.205, 15.996], [-8.987, -6.602, 15.996], [-5.135, -4.402, 15.996], [-8.987, -11.004, 15.996], [-5.135, -8.803, 15.996], [-7.703, -13.205, 14.534], [-3.852, -11.004, 14.534], [-7.703, -8.803, 14.534], [-3.852, -2.201, 14.534], [-3.852, -15.406, 14.534], [-3.852, -6.602, 14.534], [-7.703, -4.402, 14.534], [-6.419, -15.406, 12.294], [-10.271, -13.205, 12.294], [-6.419, -11.004, 12.294], [-2.568, -4.402, 12.294], [-6.419, -2.201, 12.294], [-2.568, -8.803, 12.294], [-6.419, -6.602, 12.294], [-8.987, -11.004, 10.833], [-5.135, -8.803, 10.833], [-8.987, -6.602, 10.833], [-8.987, -15.406, 10.833], [-5.135, -13.205, 10.833], [-5.135, -4.402, 10.833], [-1.284, -2.201, 10.833], [-7.703, -13.205, 8.566], [-3.852, -11.004, 8.566], [-7.703, -8.803, 8.566], [-3.852, -2.201, 8.566], [-3.852, -15.406, 8.566], [-3.852, -6.602, 8.566], [-7.703, -4.402, 8.566], [-2.568, -8.803, 7.086], [-6.419, -6.602, 7.086], [-2.568, -4.402, 7.086], [-10.271, -13.205, 7.086], [-6.419, -11.004, 7.086], [-6.419, -2.201, 7.086], [-6.419, -15.406, 7.086]]}}], "notes_on_the_results": {"notes": ["in the slab's own method the sheet's conduction edge lies at +0.09 eV from the Fermi level, so with 0.1 eV of smearing electrons enter that band and hold the Fermi level there; the electron barrier uses HSE06's edge with its spin–orbit shift, which lies at −0.21 eV from that one", "a negative electron barrier means that there is none, and its size is overstated, by up to 0.21 eV, since in the slab's own method, which has no spin–orbit coupling, that band begins to fill so much later"]}, "run_times": ["starting structure from the learned potential PET-MAD, 2 runs (90 to 104 atoms): 37 to 40 s each on 16 vCPUs (AMD EPYC).", "r²SCAN+rVV10 relaxation in our DFT code (90 atoms): 790 s on 16 vCPUs (AMD EPYC).", "r²SCAN+rVV10 single point in our DFT code, 2 runs (90 to 104 atoms): 124 to 176 s each on 60 vCPUs (AMD EPYC, Intel Xeon).", "r²SCAN+rVV10 single points on the whole and its two parts in our DFT code (90 atoms): 242 s on 16 vCPUs (AMD EPYC).", "r²SCAN+rVV10 relaxation in our DFT code (104 atoms): 607 s on 60 vCPUs (AMD EPYC).", "r²SCAN+rVV10 single points on the whole and its two parts in our DFT code (104 atoms): 263 s on 60 vCPUs (AMD EPYC).", "HSE06 run on the free sheet of BiOCl for its spin–orbit shifts, without the coupling, started from r²SCAN, in our DFT code (6 atoms): 737 s on 16 vCPUs (Intel Xeon).", "HSE06 run on the free sheet of BiOCl for its spin–orbit shifts, with the coupling, started from r²SCAN, in our DFT code (6 atoms): 1,462 s on 16 vCPUs (Intel Xeon)."]}